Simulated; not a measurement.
{"formula": "Mn11Pd21", "space_group": "P4/mmm", "property": "surface energy and work function", "of": {"face": "(1 0 0)", "terminations": ["MnPd7, with Mn4Pd4 at 1.99 Å beneath it as cut", "Mn4Pd4, with Mn2Pd6 at 1.99 Å beneath it as cut"]}, "method": {"name": "r²SCAN on a slab", "program": "dft", "known_error": "In our r²SCAN tests on four faces of Fe and Ni, work functions were 0.25 to 1.0 eV too low, and Fe's mean surface energy matched measurement; other magnets' are untested."}, "notes": ["The slab was started in the crystal's magnetic order, and no other was tried at the face.", "The surface stress is rough: in our test on one face of a metal, it went from 0.8 to 1.9 N/m with the mesh and the thickness.", "The moments are sizes, for each element's outermost atoms, however deep those lie. Each is within a sphere whose radius is about 0.4 of its atom's shortest bond, so a change in that bond at the face changes the value by that alone.", "The cut breaks 26.9 Mn–Pd (2.71 to 2.85 Å), 23.5 Pd–Pd (2.71 to 2.85 Å) and 3.4 Mn–Mn (2.82 Å) bonds per nm², for the two new faces together.", "The slab's two sides differ, so its energy and stress are their means, and any pair of numbers is in the order of the terminations.", "The slab is bare and stoichiometric. A learned potential (PET-OMat) chose its cut and starting positions, from which r²SCAN relaxed it, with its middle held. A reconstruction may have been missed, and no other thickness was tried.", "The remaining notes are on the crystal's structure and ground state.", "r²SCAN can give a metal moments that are too large, or that the real one lacks, and can choose the wrong order.", "r²SCAN's large moments on Mn made several metals' volumes over 5% too large in our tests."], "structure": {"cell": {"a": 7.974, "c": 7.47}, "sites": [["Mn", "1a", 0, 0, 0], ["Mn", "2e", 0, 0.5, 0.5], ["Mn", "4j", 0.2572, 0.2572, 0], ["Mn", "4k", 0.2473, 0.2473, 0.5], ["Pd", "1b", 0, 0, 0.5], ["Pd", "1c", 0.5, 0.5, 0], ["Pd", "1d", 0.5, 0.5, 0.5], ["Pd", "2f", 0, 0.5, 0], ["Pd", "8s", 0.249, 0, 0.247], ["Pd", "8t", 0.2469, 0.5, 0.258]], "relaxed_in": "r²SCAN", "starting_structure": "a calculated one from the Materials Project", "slab": {"atoms": 64, "thickness_A": 15.9, "surface_cell": {"a": 7.47, "b": 7.97, "gamma": 90.0}}}, "values": {"mean_surface_energy_J_per_m2": 1.65, "work_function_eV": [4.71, 4.39], "mean_tensile_surface_stress_averaged_over_directions_N_per_m": 1.7, "outer_atoms_move_out_from_slab_middle_A": [{"Mn": 0.03, "Pd": -0.05}, {"Mn": -0.04, "Pd": -0.01}], "moment_within_spheres_of_topmost_atoms_μB": [{"Mn": 4.26}, {"Mn": 4.29}], "their_moment_within_spheres_in_the_crystal_μB": [{"Mn": 4.18}, {"Mn": 4.17}]}, "ground_state": {"method": "r²SCAN", "program": "dft", "energy_above_hull_meV_per_atom": 22, "magnetic_order": "ferrimagnetic"}, "notes_on_the_results": {"notes": ["Another cut of this face gives 1.67 J/m², as the mean of its two sides."]}, "run_times": {"this_property": ["The learned potential PET-OMat, first guess at the structure, which DFT may not use (32 atoms): 10 s on 4 vCPUs (Intel Xeon).", "The learned potential PET-OMat, screening and relaxations of candidate slabs, 3 runs (at most 96 atoms): from 49 s (1 face) to 1.7 min (7 faces) on 16 vCPUs, summing to 3.4 min.", "r²SCAN relaxation in a fixed cell, 3 runs (spin-polarised, cell with vacuum, 4 steps): from 1.9 min (64 atoms, 25 k-points) to 6.4 min (96 atoms, 16 k-points) on 16 vCPUs (AMD EPYC), summing to 11 min.", "r²SCAN single point, 3 runs (spin-polarised): from 2.9 min (64 atoms, 56 k-points, cell with vacuum) to 10 min (96 atoms, 25 k-points, cell with vacuum) on 16 vCPUs (AMD EPYC), summing to 16 min.", "r²SCAN single point, 2 runs (32 atoms, spin-polarised): 5.8 min (441 k-points) and 10 min (504 k-points) on 4 vCPUs (Intel Xeon Platinum 8488C).", "r²SCAN single point (64 atoms, 49 k-points, spin-polarised, cell with vacuum): 7 s on one H100 GPU.", "r²SCAN relaxation in a fixed cell (64 atoms, 25 k-points, spin-polarised, cell with vacuum, 4 steps): 3.5 min on 16 vCPUs (AMD EPYC).", "r²SCAN single point (64 atoms, 56 k-points, spin-polarised, cell with vacuum): 3.4 min on 16 vCPUs (AMD EPYC).", "Together these used 11 vCPU-hours and 7 s of an H100.", "These runs were for 4 cuts of its faces together."]}}